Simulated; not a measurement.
{"formula": "Y2ScAlS6", "space_group": "R3", "property": "electric field gradients and quadrupole couplings", "method": {"name": "r²SCAN", "program": "dft", "known_error": "In our tests on 74 crystals, 83 quadrupole couplings of various elements lay typically 10% from the measured ones, and within 25% four times in five, though small ones can be far off."}, "notes": ["The gradients are for atoms at rest. Vzz is the tensor's principal value of largest size. A coupling is the size of eQVzz/h, for the isotope's tabulated quadrupole moment Q (Stone, IAEA, INDC(NDS)-0833, 2021). A site's number counts its element's sites in the structure's order.", "The remaining notes are on the crystal's structure and ground state.", "The gap in r²SCAN is typically 20 to 30% too narrow, by our tests."], "values": {"sites": {"Y1": {"Vzz_1e21_V_per_m2": 4.63, "asymmetry": 0.0}, "Y2": {"Vzz_1e21_V_per_m2": 2.81, "asymmetry": 0.0}, "Sc": {"Vzz_1e21_V_per_m2": -0.157, "asymmetry": 0.0, "isotope": "45Sc", "quadrupole_coupling_size_MHz": 0.835, "highest_NQR_line_MHz": 0.179}, "Al": {"Vzz_1e21_V_per_m2": 0.07, "asymmetry": 0.0, "Vzz_axis": "along c", "isotope": "27Al", "quadrupole_coupling_size_MHz": 0.247, "highest_NQR_line_MHz": 0.074}, "S1": {"Vzz_1e21_V_per_m2": 5.17, "asymmetry": 0.57, "isotope": "33S", "quadrupole_coupling_size_MHz": 8.68, "highest_NQR_line_MHz": 4.57}, "S2": {"Vzz_1e21_V_per_m2": 3.97, "asymmetry": 0.69, "isotope": "33S", "quadrupole_coupling_size_MHz": 6.66, "highest_NQR_line_MHz": 3.59}}}, "structure": {"cell": {"a": 6.606, "c": 17.335}, "sites": [["Y", "3a", 0, 0, 0], ["Y", "3a", 0, 0, 0.5003], ["Sc", "3a", 0, 0, 0.205], ["Al", "3a", 0, 0, 0.7044], ["S", "9b", 0.0498, 0.3355, 0.7756], ["S", "9b", 0.0605, 0.705, 0.2804]], "relaxed_in": "r²SCAN", "starting_structure": "a calculated one from the Alexandria database"}, "ground_state": {"method": "r²SCAN", "program": "dft", "energy_above_hull_meV_per_atom": 87, "magnetic_order": "none"}, "notes_on_the_results": {"notes": ["By Löwdin's projections, Al's p orbital along the axis of Vzz holds 0.56 electrons, and the two across it 0.56 each on average. These counts move charge from anions to cations, so they compare only between sites with like neighbours, and to about 0.03 electron. In our tests an imbalance of under 0.2 electron followed the gradient poorly."]}, "run_times": {"this_property": ["r²SCAN single point with electric field gradients (10 atoms, 6×6×6 k-mesh): 15 s on 4 vCPUs (AMD EPYC).", "r²SCAN single point (10 atoms, 6×6×6 k-mesh): 16 s on 4 vCPUs (AMD EPYC).", "Together these used 2.1 vCPU-minutes."]}}